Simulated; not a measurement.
{"series": "XPS lines: O in place of N, in a stack of monoclinic HfO₂(010) between TiN(001) electrodes with 3.7 more O per nm², by its depth", "what_changes": "its depth. The atom with the hole differs too, as each member says", "about": "These values are gathered from the members' own records, and the series may have further members that aren't given here. A pair of members is compared in the methods that have both. The methods disagree on it if two put it in opposite orders, each by more than any stated margin, and it's otherwise too close to tell if one is within that margin. Signs are counted likewise. A percentage is null where the mean size is within the margin. Agreement between methods doesn't show that they're right.", "quantities": [{"quantity": "the added atom's O 1s binding energy from the Fermi level, in eV", "methods_and_checks": ["XPS binding energies by ΔSCF in VASP 6.6.1, with plane waves to 420 eV and PAW potentials, in the meta-GGA r²SCAN, the meta-GGA LAK and the GGA PBEsol, each self-consistent. A binding energy is the total energy with one core electron taken from one atom, less the ground state's, with the atoms held. The valence electrons relax about the hole. The hole is spherical and has no spin, and the other core electrons are frozen, so there are no multiplets, spin–orbit splittings, satellites or widths. The structures were relaxed beforehand in our DFT code's r²SCAN. The runs have the one k-point (¼, ¼, 0), 0.2 eV of Gaussian smearing and no spin. The electron goes to the Fermi level, so the cell stays neutral. The hole's periodic images are removed by this study's own model of a Gaussian charge between grounded plates, with the oxide's calculated optical permittivity. The metal's electrons screen the hole, partly on its own atom, whose gain is counted in the bands within about 1 eV of the Fermi level. Holes are made only in the metal and within about 5.5 Å of it, since in so small a cell a further one and its images can pull the oxide's conduction band down to the Fermi level. The defect has the lowest form that a search found near its site, from starts that were built by rule or proposed by learned potentials. It's named as it was built, and its bonds show what it became. Only a few of the added and near atoms have a hole. Most near ones were picked for a bond to an added atom or for the largest change of their potential in our DFT code, so they aren't typical. The Fermi level sets its charge. Its own images are removed by that model too, with the static permittivity and a charge that is fitted to the far atoms' levels. Each binding energy is calculated as a difference from the same line in a gas, and put on an absolute scale by the measured O 1s at 539.9 eV in H₂O (as given in Huang, J. Chem. Theory Comput., 20, 7990, 2024). A shift uses no measured value. Against measurements, this study's HSE06 values (r²SCAN's at metals) were off on average by 0.32 eV (28.4%) in 55 shifts of atoms at interfaces or defects (with the right sign in 50 of the 51 of 0.3 eV or more), 0.33 eV (12.1%) in 16 shifts between layers (with the right sign in 16 of the 16 of 0.3 eV or more) and 0.42 eV (42% of a typical shift of 1 eV) in 38 lines counted from another element's or from a metal's Fermi level. Our marks are 25% with nine right signs in ten for each of the first two groups, and 0.5 eV for the third. By those, the first misses. Without GeO₂'s values, whose miss led us to change Ge's PAW file, the first group was 0.29 eV (26.6%) off, and the first misses. 49 more measured values have no calculated one. A measured peak's assignment to a bonding is itself often inferred, and some were measured on another shell, as Ga's and Ge's 3d. Of the shifts in the first two groups, O's 12 were 0.50 eV (32.1%) off. As a test of the frozen core, HSE06's shifts between gas molecules were set against all-electron ΔSCF in PySCF: O 1s was, on average over 15 shifts, 0.02 eV (1%) off. Each value is one atom's, in one small model, and atoms of one bonding differ by a few tenths of an eV in a glass. The core is frozen but for the hole."], "members": [{"member": "O in place of N (built at N60), 4.2 Å into the electrode from the electrode's outer plane at interface 1: O297, added, with bonds to six Ti", "r²SCAN": 531.38, "LAK": 531.38, "PBEsol": 531.41}, {"member": "O in place of N (built at N107), in the electrode's outer plane at interface 1: O297, added, with bonds to five Ti", "r²SCAN": 530.63, "LAK": 530.66, "PBEsol": 530.7}], "agreement": {"margin": 0.1, "all methods": {"on_each_member's_sign": {"agree": 2, "disagree": 0}, "on_each_pair's_order": {"agree": 1, "disagree": 0}}, "LAK against r²SCAN": {"on_each_member's_sign": {"agree": 2, "disagree": 0}, "on_each_pair's_order": {"agree": 1, "disagree": 0}, "mean_difference": 0.015, "mean_absolute_difference_as_percent_of_the_mean_size": 0.0, "mean_absolute_difference_in_changes_between_members_as_percent_of_their_mean_size": 4.0}, "PBEsol against r²SCAN": {"on_each_member's_sign": {"agree": 2, "disagree": 0}, "on_each_pair's_order": {"agree": 1, "disagree": 0}, "mean_difference": 0.05, "mean_absolute_difference_as_percent_of_the_mean_size": 0.0, "mean_absolute_difference_in_changes_between_members_as_percent_of_their_mean_size": 5.3}}}, {"quantity": "the change that the defect makes in an atom's Ti 2p binding energy, in eV", "methods_and_checks": ["XPS binding energies by ΔSCF in VASP 6.6.1, with plane waves to 420 eV and PAW potentials, in the meta-GGA r²SCAN, the meta-GGA LAK and the GGA PBEsol, each self-consistent. A binding energy is the total energy with one core electron taken from one atom, less the ground state's, with the atoms held. The valence electrons relax about the hole. The hole is spherical and has no spin, and the other core electrons are frozen, so there are no multiplets, spin–orbit splittings, satellites or widths. The structures were relaxed beforehand in our DFT code's r²SCAN. The runs have the one k-point (¼, ¼, 0), 0.2 eV of Gaussian smearing and no spin. The electron goes to the Fermi level, so the cell stays neutral. The hole's periodic images are removed by this study's own model of a Gaussian charge between grounded plates, with the oxide's calculated optical permittivity. The metal's electrons screen the hole, partly on its own atom, whose gain is counted in the bands within about 1 eV of the Fermi level. Holes are made only in the metal and within about 5.5 Å of it, since in so small a cell a further one and its images can pull the oxide's conduction band down to the Fermi level. The defect has the lowest form that a search found near its site, from starts that were built by rule or proposed by learned potentials. It's named as it was built, and its bonds show what it became. Only a few of the added and near atoms have a hole. Most near ones were picked for a bond to an added atom or for the largest change of their potential in our DFT code, so they aren't typical. The Fermi level sets its charge. Its own images are removed by that model too, with the static permittivity and a charge that is fitted to the far atoms' levels. Each binding energy is calculated as a difference from the same line in a gas, and put on an absolute scale by the measured Ti 2p₃/₂ at 465.4 eV in TiCl₄ (as given in Kahk, Faraday Discuss., 236, 364, 2022). A shift uses no measured value. Against measurements, this study's HSE06 values (r²SCAN's at metals) were off on average by 0.32 eV (28.4%) in 55 shifts of atoms at interfaces or defects (with the right sign in 50 of the 51 of 0.3 eV or more), 0.33 eV (12.1%) in 16 shifts between layers (with the right sign in 16 of the 16 of 0.3 eV or more) and 0.42 eV (42% of a typical shift of 1 eV) in 38 lines counted from another element's or from a metal's Fermi level. Our marks are 25% with nine right signs in ten for each of the first two groups, and 0.5 eV for the third. By those, the first misses. Without GeO₂'s values, whose miss led us to change Ge's PAW file, the first group was 0.29 eV (26.6%) off, and the first misses. 49 more measured values have no calculated one. A measured peak's assignment to a bonding is itself often inferred, and some were measured on another shell, as Ga's and Ge's 3d. As a test of the frozen core, HSE06's shifts between gas molecules were set against all-electron ΔSCF in PySCF: Ti 2p was, in one shift, 0.29 eV (7%) too large. Each value is one atom's, in one small model, and atoms of one bonding differ by a few tenths of an eV in a glass. The core is frozen but for the hole."], "members": [{"member": "O in place of N (built at N60), 4.2 Å into the electrode from the electrode's outer plane at interface 1: Ti93, bonded to the added O, with bonds to five N and one O", "r²SCAN": -0.02, "LAK": -0.03, "PBEsol": -0.02}, {"member": "O in place of N (built at N107), in the electrode's outer plane at interface 1: Ti119, bonded to the added O, with bonds to four N and two O", "r²SCAN": 0.02, "LAK": 0.01, "PBEsol": 0.02}], "agreement": {"margin": 0.1, "all methods": {"on_each_member's_sign": {"agree": 0, "disagree": 0, "too_close_to_tell": 2}, "on_each_pair's_order": {"agree": 0, "disagree": 0, "too_close_to_tell": 1}}, "LAK against r²SCAN": {"on_each_member's_sign": {"agree": 0, "disagree": 0, "too_close_to_tell": 2}, "on_each_pair's_order": {"agree": 0, "disagree": 0, "too_close_to_tell": 1}, "mean_difference": -0.01, "mean_absolute_difference_as_percent_of_the_mean_size": null, "mean_absolute_difference_in_changes_between_members_as_percent_of_their_mean_size": null}, "PBEsol against r²SCAN": {"on_each_member's_sign": {"agree": 0, "disagree": 0, "too_close_to_tell": 2}, "on_each_pair's_order": {"agree": 0, "disagree": 0, "too_close_to_tell": 1}, "mean_difference": 0.0, "mean_absolute_difference_as_percent_of_the_mean_size": null, "mean_absolute_difference_in_changes_between_members_as_percent_of_their_mean_size": null}}}]}